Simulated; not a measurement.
{"formula": "CsBC3BrF9", "space_group": "P2_13", "property": "lattice thermal conductivity", "of": {"temperature_K": 600}, "method": {"name": "the phonons' Boltzmann equation with three-phonon, four-phonon and isotope scattering, and wave-like tunnelling between branches, on forces from r²SCAN", "program": "The DFT code, phono3py 4.13 and FourPhonon 1.3, with our own scripts for the force constants", "known_error": "In our tests near 300 K, some in PBEsol, crystals that were too anharmonic for this method or had imaginary modes came out at 0.3 to 4 times the measured value."}, "notes": ["An element's sites are numbered in the order in which the structure lists them.", "Wavevectors q are in the reciprocal axes of the conventional cell.", "The remaining notes are on the crystal's structure and ground state.", "The gap of a halide in r²SCAN is typically 25 to 35% too narrow, by our tests."], "caution": "Some of these results are doubtful; see the notes after them.", "structure": {"cell": {"a": 9.842}, "sites": [["Cs", "4a", 0.048, 0.048, 0.048], ["B", "4a", 0.5096, 0.5096, 0.5096], ["C", "12b", 0.0129, 0.9278, 0.6433], ["Br", "4a", 0.6297, 0.6297, 0.6297], ["F", "12b", 0.0094, 0.7361, 0.9507], ["F", "12b", 0.051, 0.3054, 0.8472], ["F", "12b", 0.0933, 0.193, 0.3599]], "relaxed_in": "r²SCAN", "starting_structure": "a measured one from the Crystallography Open Database"}, "values": {"conductivity_W_per_m_K": null}, "ground_state": {"method": "r²SCAN", "program": "dft", "energy_above_hull_meV_per_atom": 368, "magnetic_order": "none"}, "notes_on_the_results": {"notes": ["The conductivity isn't settled, since at 600 K the calculated widths of its phonons are on average 51.9% of their frequencies, counting none as over 100%, and we trust this perturbation theory only up to 8%. Without four-phonon scattering, whose calculated rates are unsure once they are so high, the mean width would be 8.9%. The fitted force constants give no imaginary phonon.", "The solution itself came to 1.75 W/(m K), as a mean over directions. That and the figures below may be far off, and count as no values. In our tests, crystals that were too anharmonic mostly came out at 0.4 to 0.9 times their measured conductivities, but CuI at 4 times. The force constants were fitted to the forces in 24 randomly displaced supercells, with Born charges found by perturbation theory with r²SCAN.", "The heat capacity is 2.24 MJ/(m³ K). In displacements as large as classical thermal motion's, the cubic forces are 18% of the harmonic ones. The strongest bonds set that figure, which says little of a loosely held atom. Over all the modes, most of which carry little heat, the phonons' widths are on average 51.9% of their frequencies, and would be 8.9% without four-phonon scattering. Four-phonon collisions make 55% of the scattering of those that carry the heat.", "Half of the heat is carried by phonons below 13 cm⁻¹, and nine tenths below 27, in a spectrum that reaches 1262 and whose widest gap runs from 311 to 508. Half is carried by free paths of over 0.98 nm, in modes that hold 0.22% of the heat capacity. Half is carried by phonons that are faster than 1.1 km/s, and half by those that live longer than 0.73 ps. These medians follow whichever modes still carry the heat, so more scattering can raise them.", "By frequency, in steps of 10 cm⁻¹ from zero, the shares of the heat are 38, 40, 15, 1, 0 and 1%, with 4% above 60. By branch, counted from the lowest at each wavevector, the first 6 carry 35, 31, 20, 4, 1 and 1%, and the other 174 together 8%.", "These are the 8 modes with the largest shares of the heat on this mesh of 125 wavevectors, each with its number of equivalent wavevectors, its frequency, speed and lifetime, and their joint share: branch 1 at q = (1/5, 1/5, 0), ×12, 10 cm⁻¹, 1.1 km/s, 1.9 ps, 18.2%; branch 2 at q = (1/5, 0, 0), ×6, 8 cm⁻¹, 0.95 km/s, 3.5 ps, 13.6%; branch 3 at q = (1/5, 0, 0), ×6, 14 cm⁻¹, 1.7 km/s, 0.73 ps, 9.2%; branch 2 at q = (1/5, 1/5, 0), ×12, 12 cm⁻¹, 1.2 km/s, 0.86 ps, 9.1%; branch 1 at q = (1/5, 0, 0), ×6, 5 cm⁻¹, 1.1 km/s, 1.3 ps, 6.3%; branch 3 at q = (1/5, 1/5, 1/5), ×8, 22 cm⁻¹, 1.3 km/s, 0.66 ps, 4.9%; branch 1 at q = (1/5, 1/5, 1/5), ×8, 13 cm⁻¹, 1.2 km/s, 0.70 ps, 4.9%; branch 3 at q = (1/5, 1/5, 0), ×12, 19 cm⁻¹, 1.5 km/s, 0.16 ps, 2.7%. The modes nearest Γ also stand for the longer waves that the mesh misses, so their shares, and those of the lowest frequencies, depend on the mesh. The four-phonon rates are sampled at random, so the lifetime and share of a mode that is scattered mostly that way can be far off.", "It would be 2% higher without four-phonon scattering, the same with one isotope of each element, and the same by relaxation times. Tunnelling between modes gives 99% of it, or 1.7 W/(m K), which is left out of the shares of the heat above. In grains of 100 nm, whose walls scatter every phonon, it is 1.75 W/(m K), or 100% as much. That includes 1.7 W/(m K) of tunnelling, which was calculated again with the walls' scattering added to the modes' widths. Of the heat in those grains, tunnelling aside, half is carried below 13 cm⁻¹ and nine tenths below 27, and the lowest three branches carry 86%. Tunnelling isn't calculated again for the mean values without four-phonon scattering and with one isotope of each element, but is held at 1.7 W/(m K).", "By the fitted force constants, the lowest optical mode at Γ is 25 cm⁻¹, with 44% of its kinetic energy on F (18% on F1 and 13% on F3), 35% on Cs and 11% on Br; and the lowest mode of the waves that double the cell, at X, is 16 cm⁻¹, moving the atoms mostly across the wavevector, with 42% of its kinetic energy on F (15% on F1 and 14% on F2), 33% on Cs and 16% on Br. Under 40 cm⁻¹ the fit can be off by tens of cm⁻¹, and can hide a weak instability. A mode can be low because its atoms are heavy, so these shares needn't show which atom is held most loosely.", "At 600 K its phonons are strongly damped. Heat then also shifts their frequencies, which is left out, and can change the value by a third or more. The widths and the four-phonon share may be too high, and the conductivity too low, since the crystal has stiff bonds, with phonons up to 1262 cm⁻¹, and where such bonds swing, as in a molecular ion, this method can overstate four-phonon scattering.", "In its harmonic spectrum, by frozen waves, a mode at Γ or on the zone's boundary is too soft, beside the calculation's noise, to be sure of its frequency or that it's real."]}, "run_times": {"this_property": ["Drawing of randomly displaced supercells: 4 s on 4 vCPUs (AMD EPYC).", "r²SCAN single point, 28 runs: from 20 s (240 atoms, 1 k-point) to 80 s (240 atoms, 2 k-points) on 16 vCPUs (Intel Xeon), summing to 21 min.", "r²SCAN DFPT permittivity and Born charges with their ground state (60 atoms, 3×3×3 k-mesh, further k-points of its own for the field's response): 50 s on 16 vCPUs (Intel Xeon).", "phono3py and FourPhonon, phonon Boltzmann transport with three-phonon scattering and randomly sampled four-phonon processes, after a fit of force constants to given forces (60 atoms, 125 three-phonon q-points): 5.6 min on 16 vCPUs (AMD EPYC).", "Together these used 7.4 vCPU-hours."]}}